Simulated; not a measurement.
{"formula": "Be4B", "space_group": "P4/nmm", "property": "relaxed structure and ground state", "method": {"name": "LAK", "program": "VASP 6.6.1", "in_general": "The crystal is relaxed with density functional theory in VASP, a plane-wave PAW code, using LAK, a meta-GGA functional, with spin. DFT starts from a learned potential's guess (PET-MAD or PET-OMat) where that lies near the starting structure, and from the starting structure too where the guess goes far. A few collinear magnetic orders are tried wherever a moment survives, and the relaxation keeps the starting symmetry unless such an order lowers it. All this is at 0 K, for perfectly ordered crystals, without zero-point energy, spin–orbit coupling, a Hubbard U or long-range dispersion forces. VASP gives the energies, forces and stresses, and our own optimiser moves the atoms and the cell, with the stress corrected for the finite cutoff."}, "values": {"volume_Å3_per_atom": 7.85, "density_g_per_cm3": 1.98, "formation_energy_eV_per_atom": 0.008, "band_gap_eV": 0.0, "magnetic_order": "none"}, "structure": {"origin_choice": 2, "cell": {"a": 3.349, "c": 7.003}, "sites": [["Be", "2a", 0.75, 0.25, 0], ["Be", "2c", 0.25, 0.25, 0.4807], ["Be", "4f", 0.75, 0.25, 0.3049], ["B", "2c", 0.25, 0.25, 0.169]], "relaxed_in": "LAK", "starting_structure": "a measured one from the Crystallography Open Database", "before_relaxation": {"space_group": "P4/nmm", "origin_choice": 2, "cell": {"a": 3.369, "c": 7.05}, "sites": [["Be", "2a", 0.75, 0.25, 0], ["Be", "2c", 0.25, 0.25, 0.481], ["Be", "4f", 0.75, 0.25, 0.304], ["B", "2c", 0.25, 0.25, 0.169]]}}, "measured": ["Measured at an unlisted temperature: a = 3.369 Å and c = 7.050 Å (Becher and Schäfer, Zeitschrift für anorganische und allgemeine Chemie, 1962; COD 1511458). The relaxed volume is 1.8% smaller. In the measured cell, the relaxed fractional coordinates put every atom within 0.01 Å of its measured place."], "notes_on_the_results": {"notes": ["Relaxed Be₄B: space group P4/nmm, 10 atoms in the primitive cell, 7.85 Å³ per atom, 1.98 g/cm³", "Neighbours: Be1 has 4 B at 2.05 Å and 6 Be (2 at 2.14 and 4 at 2.37 Å) [BeB₄ tetrahedron]. Be2 has 12 Be (4 at 2.08, 4 at 2.25 and 4 at 2.38 Å) and 1 B at 2.18 Å. Be3 has 2 B at 1.93 Å and 9 Be at 2.08 to 2.37 Å. B has 9 Be (4 at 1.93, 4 at 2.05 and 1 at 2.18 Å).", "Formation energy: 0.008 eV per atom, from hcp Be (space group P6_3/mmc) and α-rhombohedral B (space group R-3m).", "Magnetism: no moments survive from a start with parallel spins.", "Band gap (LAK): none, so it is a metal. The density of states at the Fermi level, averaged over about 0.1 eV, is 0.09 per eV per atom."]}, "run_times": {"this_calculation": ["VASP, LAK single point, 2 runs (10 atoms): 30 s (64 k-points, spin-polarised, light settings) and 40 s (576 k-points) on 4 vCPUs (AMD EPYC).", "The learned potential PET-OMat, finite-difference Hessian to precondition DFT's relaxation, 2 runs (10 atoms): 8 to 12 s each on 4 vCPUs.", "VASP, LAK relaxation, 2 runs (10 atoms): 74 s (294 k-points, 3 steps) and 1.7 min (576 k-points, 4 steps) on 4 vCPUs (AMD EPYC).", "VASP, LAK single point with band energies (10 atoms, 576 k-points, bands at 148 k-points): 87 s on 4 vCPUs (AMD EPYC).", "Together these used 24 vCPU-minutes."]}}